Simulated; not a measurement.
{"formula": "ScZr3Pt2", "space_group": "Pmc2_1", "property": "Bader charges", "method": {"name": "r²SCAN, with Bader's analysis of the density", "program": "our DFT code", "known_error": "In our tests on over 100 crystals, our DFT code's and VASP's mean charges of an element differed by 0.01 e in the median, and by about 0.3 e at most, in perchlorates, where our DFT code's match a calculation with all the electrons."}, "notes": ["Sites are numbered by element in the order of the structure's list, and are given only where an element's atoms differ by 0.05 e or more.", "A Bader charge is not an oxidation state: in a salt it's usually smaller, and in an alloy it also counts how the atoms share the space.", "Our own script averages the atoms' charges, and gives any maximum of the density on a bond between two like atoms of a non-metal or metalloid to those atoms.", "Electrons between the atoms, as in an electride, count as an atom's unless the density has a maximum there.", "The values leave out spin–orbit coupling."], "values": {"mean_charges_e": {"Sc": 1.53, "Zr": 1.45, "Pt": -2.94}, "charges_of_unlike_sites_e": {"Zr1": 1.48, "Zr2": 1.47, "Zr3": 1.4}, "mean_basin_volumes_Å3": {"Sc": 12.1, "Zr": 15.7, "Pt": 32.7}}, "structure": {"cell": {"a": 4.6, "b": 8.173, "c": 6.631}, "sites": [["Sc", "2a", 0, 0.0684, 0], ["Zr", "2a", 0, 0.334, 0.3536], ["Zr", "2b", 0.5, 0.1625, 0.67], ["Zr", "2b", 0.5, 0.4263, 0.0179], ["Pt", "2a", 0, 0.3382, 0.7579], ["Pt", "2b", 0.5, 0.1614, 0.2653]], "relaxed_in": "r²SCAN", "starting_structure": "a calculated one from the Alexandria database"}, "ground_state": {"method": "r²SCAN", "program": "our DFT code", "energy_above_hull_meV_per_atom": 0, "magnetic_order": "none"}, "run_times": {"this_property": ["Our DFT code, r²SCAN single point with Bader charges (12 atoms, 360 k-points): 25 s on 16 vCPUs (AMD EPYC)."]}}